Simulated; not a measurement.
{"formula": "SiC", "space_group": "F-43m", "property": "the optical frequencies, with the atoms that move in each", "method": {"name": "lattice dynamics at Γ, starting from the crystal as relaxed in HSE06", "program": "our DFT code", "run_in": "HSE06", "as_run": ["Our DFT code calculated the vibrations at Γ by perturbation theory in HSE06, for the relaxed crystal."], "in_general": "The harmonic frequencies at the zone centre of the primitive cell are calculated in the ground state's own method and magnetic order, for a metal or an insulator. They leave out the longitudinal shift, anharmonicity and the rest of the zone, so they can't show that a crystal is stable. Against 15 or more crystals' measurements, r²SCAN's and HSE06's highest frequency was typically 2 or 3% off, more if soft. Our DFT code gives the force constants, or VASP the forces on displaced atoms, from which our own scripts take them. The scripts impose the crystal's symmetry and the acoustic sum rule, and find the modes."}, "notes": ["Our DFT code calculated the vibrations at Γ by perturbation theory in HSE06, for the relaxed crystal."], "structure": {"cell": {"a": 4.349}, "sites": [["Si", "4a", 0, 0, 0], ["C", "4c", 0.25, 0.25, 0.25]], "relaxed_in": "HSE06", "starting_structure": "a measured one from the Crystallography Open Database"}, "values": {"lowest_optical_vibration_at_Γ_in_cm⁻¹": 810, "highest_vibration_at_Γ_without_the_longitudinal_shift_in_cm⁻¹": 810}, "notes_on_the_results": {"notes": ["Optical vibrations at Γ in cm⁻¹: 810 (×3). Its kinetic energy is 70% C and 30% Si. In a polar crystal these are the transverse frequencies.", "Each element's frequency in cm⁻¹, if one of its atoms moved in every primitive cell, all in step, with the other atoms held, as a root mean square over sites and directions: Si 444 and C 678. That leaves out the forces between an atom and its own copies, the nearest 3.1 Å away, so an atom that moved alone could be far faster. The root mean square of all the frequencies at Γ, with the three acoustic ones as zero, is 573 cm⁻¹."]}, "run_times": {"this_calculation": ["Our DFT code, HSE06 DFPT Γ-point phonons with their ground state (2 atoms, 432 k-points): 7 s on 16 vCPUs (Intel Xeon)."]}}